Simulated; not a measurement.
{"formula": "CrHfTiO6", "space_group": "P4_2nm", "property": "refractive index and optical absorption", "method": {"name": "r²SCAN+U by independent particles, moved to HSE06's gap, without excitons, local fields, phonons or spin–orbit coupling", "program": "dft", "known_error": "We have no test on magnets, and in our tests on 54 other crystals with direct gaps over 1.2 eV, it missed the refractive index measured below the gap by 3% on average."}, "notes": ["HSE06 can hold up moments and open a false gap in a compound that is really a metal, as many with one d electron or a mixed valence are.", "The onsets share the error of HSE06's gap. In our tests on 44 magnetic insulators of 3d metals, HSE06 missed the measured gap, mostly an edge of absorption, by 0.7 eV on average, and was usually too wide.", "The remaining notes are on the crystal's structure and ground state.", "r²SCAN+U can choose the wrong magnetic order, or give one to a crystal that really has none."], "caution": "Some of these results are doubtful; see the notes after them.", "values": {"refractive_index_at_long_wavelengths": 2.51, "electronic_permittivity": 6.3, "refractive_index_at_589_nm": 3.01, "refractive_index_at_589_nm_by_polarisation": {"across c": 3.12, "along c": 2.79}, "birefringence_at_long_wavelengths": 0.058, "birefringence_at_589_nm": 0.33, "abbe_number": null, "onset_of_direct_absorption_at_1_per_μm_eV": 1.77, "onset_above_band_gap_eV": 0.05, "onset_of_direct_absorption_at_10_per_μm_eV": 2.18, "direct_absorption_at_589_nm_per_μm": 7.9, "efficiency_of_an_ideal_solar_cell_0.5_μm_thick_by_direct_absorption_percent": 26.4}, "structure": {"cell": {"a": 4.616, "c": 9.126}, "sites": [["Cr", "2a", 0, 0, 0], ["Hf", "2a", 0, 0, 0.3308], ["Ti", "2a", 0, 0, 0.6694], ["O", "4c", 0.1859, 0.1859, 0.8353], ["O", "4c", 0.2013, 0.2013, 0.1562], ["O", "4c", 0.2083, 0.2083, 0.506]], "relaxed_in": "r²SCAN+U (U = 1 eV on Cr and 1.4 eV on Ti)", "starting_structure": "a calculated one from the Alexandria database"}, "ground_state": {"method": "r²SCAN+U", "program": "dft", "energy_above_hull_meV_per_atom": 90, "magnetic_order": "ferromagnetic"}, "notes_on_the_results": {"notes": ["Every transition is moved up by 1.26 eV, which makes the least direct gap 1.76 eV, as in HSE06. The band gap in HSE06 is 1.72 eV, and without phonons nothing is absorbed between the two.", "The transition across r²SCAN+U's least direct gap, at Z, is weak: its Kane energy 2|p|²/m is 0.11 eV, as a mean over polarisations (0.16 across c and 0.00 along c). Several states lie at each end, and the Kane energy is summed over those at one end. The first transition at that point whose mean Kane energy is 1 eV or more lies 2.66 eV higher.", "Some polarisation reaches 1 per μm at 1.76 eV, and at 1.86 eV all of them do, a spread of 0.10 eV. By axis, it is first reached at 1.76 eV across c and 1.86 eV along c.", "Up to 9 eV, the mean ε₂, smoothed by 0.1 eV, has 5 peaks, of which the lowest in energy and the most prominent are 4.2 at 2.4 eV, 3.4 at 3.0 eV, 6.1 at 5.7 eV and 6.0 at 8.6 eV.", "Light of 589 nm lies above the direct gap, so the index there is the real part of a complex one, which we haven't tested and which can change fast with the wavelength. The mean index doesn't rise from 656 nm to 486, where it is 2.90 and 2.39, so it has no Abbe number.", "Sunlight (AM1.5G) offers 21.8 mA/cm² above the band gap of 1.72 eV, of which a film 500 nm thick on a mirror, with no reflection at its front, absorbs 20.2. With only the radiative loss of a perfect absorber with that gap, a film's efficiency would be 26.4%. That is as uncertain as the absorption near the edge.", "The shift exceeds the gap that it corrects, so the strength of the absorption near the edge is uncertain. Where that absorption is strong, the index is uncertain too, even at long wavelengths. In a magnet one shift for all transitions is crude, and those within an ion's own shell, which colour many such crystals, are missing.", "The remaining notes are on the crystal's structure and ground state.", "In our tests on oxides of tetravalent or pentavalent Cr, so narrow a gap in r²SCAN with a U was typically a quarter of HSE06's. So it may be several times too narrow, though the only one that we could set against measurement was too wide."]}, "run_times": {"this_property": ["HSE06 single point with band energies (18 atoms, 75 k-points, bands at 5 k-points, spin-polarised): 86 s on 16 vCPUs (AMD EPYC).", "r²SCAN+U single point with independent-particle optics (18 atoms, 196 k-points, 98-point k-mesh for the optics, 167 bands, k·p interpolation between the k-points, spin-polarised): 2.8 min on 4 vCPUs (AMD EPYC).", "r²SCAN+U single point with independent-particle optics (18 atoms, 196 k-points, 1 k-point for the optics, 51 empty bands, spin-polarised): 1.9 min on 4 vCPUs (AMD EPYC).", "Together these used 42 vCPU-minutes."]}}